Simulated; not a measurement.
{"formula": "Zr3RuS6", "space_group": "R-3", "property": "Bader charges", "method": {"name": "r²SCAN, with Bader's analysis of the density", "program": "our DFT code", "known_error": "In our tests on over 100 crystals, our DFT code's and VASP's mean charges of an element differed by 0.01 e in the median, and by about 0.3 e at most, in perchlorates, where our DFT code's match a calculation with all the electrons."}, "notes": ["A Bader charge is not an oxidation state: in a salt it's usually smaller, and in an alloy it also counts how the atoms share the space.", "Our own script averages the atoms' charges, and gives any maximum of the density on a bond between two like atoms of a non-metal or metalloid to those atoms.", "Electrons between the atoms, as in an electride, count as an atom's unless the density has a maximum there."], "structure": {"cell": {"a": 6.221, "c": 17.427}, "sites": [["Zr", "3a", 0, 0, 0], ["Zr", "6c", 0, 0, 0.3264], ["Ru", "3b", 0, 0, 0.5], ["S", "18f", 0.0058, 0.3249, 0.5786]], "relaxed_in": "r²SCAN", "starting_structure": "a calculated one from the Alexandria database"}, "values": {"mean_charges_e": {"Zr": 1.99, "Ru": 0.62, "S": -1.1}, "mean_basin_volumes_Å3": {"Zr": 12.8, "Ru": 14.5, "S": 23.7}}, "ground_state": {"method": "r²SCAN", "program": "our DFT code", "energy_above_hull_meV_per_atom": 67, "magnetic_order": "none"}, "run_times": {"this_property": ["Our DFT code, r²SCAN single point with Bader charges (10 atoms, 448 k-points): 7 s on 16 vCPUs (AMD EPYC)."]}}